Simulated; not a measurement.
{"formula": "SrScBS4", "space_group": "P2_1/m", "property": "band gap under pressure", "method": {"name": "r²SCAN, from cells of slightly less and more volume with the shape and atoms relaxed, at 0 K", "program": "dft", "known_error": "In our tests of r²SCAN on nine mostly stiff crystals without moments, the gap's dE/d ln V was on average 1.0 eV from the measured one and its dE/dP 7 meV per GPa, though a soft crystal's error per GPa can be many times that."}, "notes": ["The remaining notes are on the crystal's structure and ground state.", "The gap in r²SCAN is typically 20 to 30% too narrow, by our tests."], "caution": "Some of these results are doubtful; see the notes after them.", "values": {"gap_slope_with_pressure_meV_per_GPa": -24.9, "gap_slope_with_log_volume_eV": 1.37, "least_direct_gap_slope_with_log_volume_eV": 0.08, "hydrostatic_bulk_modulus_GPa": 55.1}, "structure": {"cell": {"a": 5.992, "b": 6.264, "c": 7.788, "beta": 107.39}, "sites": [["Sr", "2e", 0.2315, 0.25, 0.433], ["Sc", "2e", 0.269, 0.25, 0.9464], ["B", "2e", 0.7216, 0.25, 0.8228], ["S", "2e", 0.9111, 0.25, 0.6576], ["S", "2e", 0.9194, 0.25, 0.0668], ["S", "4f", 0.4873, 0.509, 0.2194]], "relaxed_in": "r²SCAN", "starting_structure": "a calculated one from the Alexandria database"}, "ground_state": {"method": "r²SCAN", "program": "dft", "energy_above_hull_meV_per_atom": 81, "band_gap_eV": 1.6, "magnetic_order": "none"}, "notes_on_the_results": {"notes": ["With 2% less and more volume (steps of 0.02 in ln V), and the shape and atoms relaxed, the pressure changes by +1.16 and −1.04 GPa, which is a bulk modulus of 55.1 GPa. Each 1% of volume changes a by 0.29%, b by 0.43% and c by 0.24%, and the angles too.", "The r²SCAN gap changes by −28 meV when squeezed and by +27 meV when stretched, so dE/d ln V is 1.37 eV and dE/dP is −24.9 meV per GPa.", "The least direct gap changes by −3 meV when squeezed and by +1 meV when stretched, so its dE/d ln V is 0.08 eV and its dE/dP is −1.5 meV per GPa. The two sides differ, so that slope is rough.", "Its elastic constants didn't settle whether the structure is mechanically stable, and these results are for it with its symmetry kept.", "A slope of under 1 eV in the volume is within the method's error, so even its sign is unsure."]}, "run_times": {"this_property": ["r²SCAN relaxation in a fixed cell, 7 runs (14 atoms, 150 k-points): from 14 s (2 steps) to 33 s (5 steps) on 16 vCPUs (Intel Xeon), summing to 2.3 min.", "r²SCAN single point with band energies, 3 runs (14 atoms): from 9 s (36 k-points, bands at 64 k-points) to 15 s (36 k-points, bands at 61 k-points) on 16 vCPUs (Intel Xeon), summing to 34 s.", "Together these used 46 vCPU-minutes."]}}